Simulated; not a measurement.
{"formula": "Fe2TaAl", "space_group": "Fm-3m", "property": "lattice thermal conductivity", "of": {"temperature_K": 600}, "method": {"name": "the phonons' Boltzmann equation with three-phonon, four-phonon and isotope scattering, and wave-like tunnelling between branches, on forces from r²SCAN", "program": "The DFT code, phono3py 4.13 and FourPhonon 1.3, with our own scripts for the force constants", "known_error": "In our test of r²SCAN near 300 K on 44 crystals that are bonded in three dimensions, it lay typically 13% above single crystals' measured values and 50% above polycrystals', and one in ten was off by a factor of 2."}, "notes": ["The conductivity is a mean over directions, for the perfect lattice as it is at 0 K, whether or not that survives to this temperature.", "The force constants were fitted to the forces in 72 randomly displaced supercells, with Born charges found by perturbation theory with r²SCAN.", "The strongest bonds set the cubic forces' share, which says little of a loosely held atom.", "The carriers' medians are weighted by the heat that each mode carries, and that of the free path needn't be the product of the other two. These medians follow whichever modes still carry the heat, so more scattering can raise them.", "Branches are counted from the lowest at each wavevector.", "The phonons' mesh has 3,375 wavevectors, and a listed mode's share of the heat is that of all its equivalent wavevectors together. The modes nearest Γ also stand for the longer waves that the mesh misses, so their shares, and those of the lowest frequencies, depend on the mesh.", "Tunnelling between branches is in the conductivity, and is left out of the shares of the heat and of the medians.", "The grains' walls are taken to scatter every phonon.", "The crystal is taken as perfectly ordered, and any mixing of its elements on one kind of site, as in a solid solution, would usually lower the conductivity, and greatly if their masses differ widely.", "Wavevectors q are in the reciprocal axes of the conventional cell.", "The values leave out spin–orbit coupling.", "The remaining notes are on the crystal's structure and ground state.", "In an intermetallic compound, boride, carbide or silicide of a transition metal, the gap in r²SCAN can be too wide as well as too narrow."], "values": {"conductivity_W_per_m_K": 16, "isotopically_pure_conductivity_W_per_m_K": 16, "conductivity_in_100_nm_grains_W_per_m_K": 8.9, "frequency_below_which_heat_is_carried_in_100_nm_grains_cm-1": {"50%": 116, "90%": 275}, "percent_of_heat_by_the_lowest_three_branches_in_100_nm_grains": 79, "lattice_thermal_diffusivity_mm2_per_s": 5.1, "isochoric_heat_capacity_MJ_per_m3_K": 3.17, "heat_carriers": {"median_free_path_nm": 90, "median_speed_km_per_s": 3.7, "median_lifetime_ps": 25, "percent_of_heat_capacity_that_carries_half_the_heat": 0.83}, "frequency_below_which_heat_is_carried_cm-1": {"50%": 78, "90%": 247}, "percent_of_heat_by_frequency_cm-1": {"0 to 50": 30, "50 to 100": 31, "100 to 150": 20, "150 to 200": 6, "200 to 250": 2, "250 to 300": 8, "over 300": 2}, "percent_of_heat_by_branch": {"1": 25, "2": 24, "3": 39, "4": 1, "5": 1, "6": 1, "7 to 12": 8}, "modes_that_carry_the_most_heat": [{"branch": 3, "at": "q = (1/15, 1/15, 1/15)", "equivalent_wavevectors": 8, "frequency_cm-1": 43, "speed_km_per_s": 6.4, "lifetime_ps": 94, "percent_of_heat": 8.4}, {"branch": 3, "at": "q = (2/15, 0, 0)", "equivalent_wavevectors": 6, "frequency_cm-1": 48, "speed_km_per_s": 6.3, "lifetime_ps": 97, "percent_of_heat": 5.8}, {"branch": 3, "at": "q = (1/5, 1/15, 1/15)", "equivalent_wavevectors": 24, "frequency_cm-1": 80, "speed_km_per_s": 5.9, "lifetime_ps": 28, "percent_of_heat": 4.6}, {"branch": 3, "at": "q = (2/15, 2/15, 0)", "equivalent_wavevectors": 12, "frequency_cm-1": 69, "speed_km_per_s": 6.1, "lifetime_ps": 38, "percent_of_heat": 3.7}, {"branch": 1, "at": "q = (1/5, 1/15, 1/15)", "equivalent_wavevectors": 24, "frequency_cm-1": 49, "speed_km_per_s": 3.7, "lifetime_ps": 46, "percent_of_heat": 2.9}, {"branch": 2, "at": "q = (1/5, 1/15, 1/15)", "equivalent_wavevectors": 24, "frequency_cm-1": 49, "speed_km_per_s": 3.8, "lifetime_ps": 36, "percent_of_heat": 2.4}, {"branch": 2, "at": "q = (1/15, 1/15, 1/15)", "equivalent_wavevectors": 8, "frequency_cm-1": 26, "speed_km_per_s": 3.9, "lifetime_ps": 71, "percent_of_heat": 2.3}, {"branch": 1, "at": "q = (1/15, 1/15, 1/15)", "equivalent_wavevectors": 8, "frequency_cm-1": 26, "speed_km_per_s": 3.9, "lifetime_ps": 71, "percent_of_heat": 2.3}], "heat_capacity_weighted_anharmonic_linewidth_percent_of_frequency": 0.69, "cubic_forces_at_classical_thermal_displacements_percent_of_harmonic": 12, "four_phonon_percent_of_heat_carrying_phonons_scattering": 3, "tunnelling_percent_of_conductivity": 1}, "structure": {"cell": {"a": 5.865}, "sites": [["Fe", "8c", 0.25, 0.25, 0.25], ["Ta", "4a", 0, 0, 0], ["Al", "4b", 0.5, 0.5, 0.5]], "relaxed_in": "r²SCAN", "starting_structure": "a calculated one from the Open Quantum Materials Database"}, "ground_state": {"method": "r²SCAN", "program": "dft", "energy_above_hull_meV_per_atom": 0, "magnetic_order": "none"}, "notes_on_the_results": {"notes": ["The conductivity would be 4% higher without four-phonon scattering, and 3% lower in the relaxation-time approximation.", "Our own correction for the longest sound waves, which phono3py's mesh samples poorly, gives 11% of the conductivity.", "By the fitted force constants, the lowest optical mode at Γ is 223 cm⁻¹, with 54% of its kinetic energy on Fe and 42% on Ta; and the lowest mode of the waves that double the cell, at L, is 134 cm⁻¹, moving the atoms mostly across the wavevector, with 88% of its kinetic energy on Ta and 12% on Fe. A mode can be low because its atoms are heavy, so these shares needn't show which atom is held most loosely.", "A separate calculation of its harmonic spectrum, by frozen waves, found no imaginary mode at its own wavevectors."]}, "run_times": {"this_property": ["Drawing of randomly displaced supercells: 1 s on 4 vCPUs (AMD EPYC).", "r²SCAN single point, 72 runs: from 11 s (20 atoms, 16 k-points) to 35 s (32 atoms, 18 k-points) on 4 vCPUs (AMD EPYC), summing to 25 min.", "r²SCAN single point, 4 runs (32 atoms): from 15 s (36 k-points) to 18 s (48 k-points) on 16 vCPUs (AMD EPYC), summing to 66 s.", "r²SCAN DFPT permittivity and Born charges with their ground state (4 atoms, 9×9×9 k-mesh, further k-points of its own for the field's response): 17 s on 4 vCPUs (AMD EPYC).", "phono3py and FourPhonon, phonon Boltzmann transport with three-phonon scattering and randomly sampled four-phonon processes, after a fit of force constants to given forces (4 atoms, 3,375 three-phonon q-points): 88 s on 16 vCPUs (AMD EPYC).", "Together these used 2.3 vCPU-hours."]}}